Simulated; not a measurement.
{"formula": "CoPt5Cu4", "space_group": "P4/mmm", "property": "Bader charges", "method": {"name": "r²SCAN, with Bader's analysis of the density", "program": "our DFT code", "known_error": "In our tests on over 100 crystals, our DFT code's and VASP's mean charges of an element differed by 0.01 e in the median, and by about 0.3 e at most, in perchlorates, where our DFT code's match a calculation with all the electrons."}, "notes": ["Sites are numbered by element in the order of the structure's list, and are given only where an element's atoms differ by 0.05 e or more.", "A Bader charge is not an oxidation state: in a salt it's usually smaller, and in an alloy it also counts how the atoms share the space.", "Our own script averages the atoms' charges, and gives any maximum of the density on a bond between two like atoms of a non-metal or metalloid to those atoms.", "Electrons between the atoms, as in an electride, count as an atom's unless the density has a maximum there.", "The values leave out spin–orbit coupling.", "The remaining notes are on the crystal's structure and ground state.", "r²SCAN puts the magnetic metals Cr, Fe and Co too low in energy beside many of their compounds, so one that has been made can seem unstable, most of all where that element is among its competing phases.", "r²SCAN can give a metal moments that are too large, or that the real one lacks, and can choose the wrong order."], "caution": "The crystal's structure or ground state is in some doubt; see the notes after the results.", "values": {"mean_charges_e": {"Co": 0.65, "Pt": -0.45, "Cu": 0.4}, "charges_of_unlike_sites_e": {"Pt1": -0.41, "Pt2": -0.5, "Pt3": -0.41}, "mean_basin_volumes_Å3": {"Co": 9.8, "Pt": 16.9, "Cu": 10.1}}, "structure": {"cell": {"a": 2.738, "c": 17.947}, "sites": [["Co", "1a", 0, 0, 0], ["Pt", "1d", 0.5, 0.5, 0.5], ["Pt", "2h", 0.5, 0.5, 0.0991], ["Pt", "2h", 0.5, 0.5, 0.3001], ["Cu", "2g", 0, 0, 0.2008], ["Cu", "2g", 0, 0, 0.4001]], "relaxed_in": "r²SCAN", "starting_structure": "a calculated one from the Alexandria database"}, "ground_state": {"method": "r²SCAN", "program": "our DFT code", "energy_above_hull_meV_per_atom": 18, "magnetic_order": "ferromagnetic", "kind_of_order_is_decided_in_this_method": false}, "notes_on_the_results": {"notes": ["The remaining notes are on the crystal's structure and ground state.", "The magnetic order is undecided, since the lowest states are too close to rank with confidence."]}, "run_times": {"this_property": ["Our DFT code, r²SCAN single point with Bader charges (10 atoms, 676 k-points, spin-polarised): 1.8 min on 4 vCPUs (AMD EPYC)."]}}